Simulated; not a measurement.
{"formula": "Sc2MgRh4In", "space_group": "P4/mmm", "property": "orbital make-up of the electronic states", "method": {"name": "r²SCAN, with Löwdin's projections of the states", "program": "our DFT code", "known_error": "In our tests on 61 crystals, our DFT code and VASP agreed within 0.05 eV on a centre and 1 point on a share nine times in ten, but another choice of orbitals often changes a share by 10 to 60% of itself, and typically moves a centre by 0.1 eV, or by 0.3 for an early metal's d and 0.7 for a metal's p."}, "notes": ["Our DFT code projects the states on free atoms' orbitals, made orthogonal by Löwdin's method, and our own script averages over energy, so counts and shares are approximate.", "A shell's centre is the mean energy of the middle 80% of its filled states, over all its element's atoms, and its marks are the means around their 10% and 90% points. Its count includes its share of the bonds, so a formally empty shell has one too.", "Energies are from the Fermi level, and states are counted down to −12 eV, or −17 for Sc 3d, In 5s and In 5p. A shell may have gaps between its marks, so its centre is a mean and needn't be a level. Weight in a distant band can pull a mark far out, and the centre too.", "Densities of states are of both spins, and are converged to about 5%, except beside narrow peaks and in dips. Those at the Fermi level are averaged over about 0.1 eV, so beside a steep edge they take in its tail.", "The rest of the states lies in shells that aren't named, such as most elements' outer s, or in no orbital, as between the atoms. Most metals' empty p shells aren't projected on, so their neighbours' counts and shares take in part of that weight.", "The d shell of Sc is wide enough to take in part of the neighbours' states, so its weight in the filled states and at the Fermi level can be too high.", "These states are calculated without spin–orbit coupling, which would split In 5p."], "structure": {"cell": {"a": 4.487, "c": 6.353}, "sites": [["Sc", "1a", 0, 0, 0], ["Sc", "1d", 0.5, 0.5, 0.5], ["Mg", "1b", 0, 0, 0.5], ["Rh", "4i", 0, 0.5, 0.2536], ["In", "1c", 0.5, 0.5, 0]], "relaxed_in": "r²SCAN", "starting_structure": "a calculated one from the Open Quantum Materials Database"}, "values": {"filled_shells": {"Sc 3d": {"electrons_per_atom": 1.8, "centre_eV": -2.4, "lower_mark_eV": -4.3, "upper_mark_eV": -0.6}, "Rh 4d": {"electrons_per_atom": 8.5, "centre_eV": -2.24, "lower_mark_eV": -3.7, "upper_mark_eV": -1.1}, "In 5s": {"electrons_per_atom": 1.1, "centre_eV": -6.29, "lower_mark_eV": -7.6, "upper_mark_eV": -1.3}, "In 5p": {"electrons_per_atom": 2.2, "centre_eV": -3.2, "lower_mark_eV": -4.8, "upper_mark_eV": -0.7}}, "states_at_the_fermi_level_per_eV_per_atom": 0.3, "mean_states_per_eV_per_atom_in_ranges_from_the_fermi_level": {"−1.5 to 0 eV": 0.88, "−0.3 to 0 eV": 0.39, "0 to 0.3 eV": 0.23, "0 to 1.5 eV": 0.39}, "shares_at_the_fermi_level_percent": {"Rh 4d": 36, "Sc 3d": 25, "In 5p": 14, "In 5s": 2, "the rest": 24}, "states_at_the_fermi_level_per_eV_per_atom_of_its_element": {"Sc 3d": 0.3, "Rh 4d": 0.22, "In 5s": 0.04, "In 5p": 0.33}}, "ground_state": {"method": "r²SCAN", "program": "our DFT code", "energy_above_hull_meV_per_atom": 0, "magnetic_order": "none"}, "notes_on_the_results": {"notes": ["Within 1.5 eV of the Fermi level the density of states, per eV and atom and averaged over about 0.1 eV, is highest (2.04) at the lower end of that range. Within 1.5 eV of the Fermi level it is lowest (0.14) at +0.50 eV."]}, "run_times": {"this_property": ["Our DFT code, r²SCAN single point with density of states (8 atoms, 384 k-points, 2,475-point k-mesh for the density of states): 15 s on 16 vCPUs (AMD EPYC)."]}}